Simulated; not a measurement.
{"material": "amorphous As₁₉Se₈₁", "nominal_atomic_percent": {"As": 19.0, "Se": 81.0}, "how_its_cells_were_made": "A learned potential (a NEP) cooled 6 melts of about 100 atoms (starting temperature 1200 K) at 0.7 K/ps, under 0.3 GPa, and another, PET-MAD, annealed them. VASP, in r²SCAN+rVV10 without spin, then relaxed each glass's atoms and volume at 0 K. The melts were cooled under a load, which was chosen to bring six trial glasses near their measured densities. So fast a quench leaves more disorder than a real glass has, and the composition may really crystallise or unmix.", "cell": "Number 4 of 6. One cell's values scatter about the glass's.", "atoms_in_the_cell": {"As": 18, "Se": 79}, "structure": {"method": "A learned potential's quench, last relaxed in r²SCAN+rVV10 by our DFT code.", "cubic_cell_side_angstrom": 14.232, "positions_angstrom": {"As": [[9.82, 2.18, 2.68], [9.62, 3.47, 7.04], [5.38, 11.99, 5.31], [0.18, 0.75, 4.81], [12.69, 13.5, 9.59], [6.84, 7.51, 1.85], [9.64, 8.06, 5.3], [4.15, 11.99, 14.09], [5.16, 7.68, 8.41], [12.63, 11.67, 6.6], [4.87, 9.25, 3.76], [10.98, 13.19, 12.97], [2.35, 10.41, 7.32], [7.65, 0.33, 5.66], [1.62, 8.32, 0.24], [0.66, 1.65, 11.06], [13.09, 7.41, 1.77], [4.17, 2.35, 9.33]], "Se": [[3.31, 4.17, 3.17], [11.28, 6.41, 11.67], [10.8, 5.0, 8.5], [3.09, 11.42, 1.95], [6.24, 12.48, 0.94], [10.4, 5.81, 4.77], [12.73, 4.46, 7.33], [13.52, 8.12, 13.76], [8.21, 4.49, 0.13], [8.73, 8.38, 9.97], [13.98, 7.33, 9.57], [1.15, 6.83, 2.16], [9.53, 14.02, 2.39], [11.79, 5.37, 1.81], [0.12, 10.67, 11.41], [9.37, 13.25, 4.6], [5.72, 14.16, 4.28], [12.64, 6.0, 5.47], [5.66, 7.53, 5.31], [10.55, 10.68, 7.19], [2.28, 2.04, 7.79], [2.86, 4.12, 6.83], [3.13, 12.47, 6.4], [12.55, 1.55, 10.41], [4.77, 3.32, 13.81], [10.21, 9.24, 3.16], [1.9, 9.28, 5.21], [9.12, 10.69, 10.36], [6.94, 3.48, 10.68], [9.38, 1.55, 8.61], [11.96, 13.9, 7.3], [12.23, 12.06, 4.21], [9.82, 11.33, 13.96], [7.63, 0.91, 12.99], [0.91, 4.07, 10.75], [1.8, 7.29, 8.41], [0.73, 13.29, 8.79], [12.52, 9.49, 3.18], [1.59, 7.08, 6.09], [4.97, 7.78, 10.8], [13.17, 9.52, 9.72], [7.38, 4.37, 7.1], [5.4, 0.67, 8.13], [12.8, 4.14, 0.12], [8.02, 2.55, 4.17], [4.71, 10.12, 11.07], [6.75, 14.15, 9.87], [1.09, 10.53, 1.09], [4.66, 9.71, 13.46], [3.95, 5.17, 12.58], [7.55, 8.32, 7.96], [4.46, 3.72, 5.12], [4.91, 13.27, 11.03], [9.86, 0.97, 13.79], [0.4, 13.62, 13.72], [0.19, 12.83, 3.72], [6.31, 0.58, 0.66], [12.54, 13.47, 0.56], [8.06, 11.26, 12.37], [1.86, 11.84, 10.36], [11.51, 8.53, 6.69], [0.73, 1.71, 13.48], [9.81, 7.57, 13.16], [13.58, 2.33, 3.22], [11.26, 4.26, 12.55], [1.61, 5.03, 12.77], [7.32, 5.32, 9.27], [7.9, 6.31, 12.83], [2.81, 1.98, 2.25], [11.51, 2.43, 4.39], [2.55, 0.72, 4.16], [7.12, 6.27, 3.94], [4.68, 9.96, 7.85], [7.02, 9.74, 2.74], [4.44, 7.6, 1.98], [6.11, 4.38, 1.22], [3.82, 1.11, 11.41], [9.13, 2.6, 10.68], [7.05, 12.22, 6.9]]}}, "density": {"method": "The volume that VASP's r²SCAN+rVV10 gave after the learned potential's quench.", "known_error": "It was about 4% under the measured density in 32 chalcogenide glasses and films.", "g_per_cm3": 4.37}, "thermal_conductivity": {"method": "Calculated by the harmonic theory of Allen and Feldman, in r²SCAN+rVV10 without spin, by our plane-wave PAW DFT code. That relaxed the cell's atoms again at its volume, to 0.003 eV/Å, and found its force constants by perturbation theory, at 300 eV and Γ. They were interpolated to 4×4×4 wavevectors, with the long-ranged forces of the Born charges. A mode's diffusivity sums its couplings to the others by the heat flux, and we gave that sum's delta function a Gaussian's standard deviation of 0.38 meV, which is four spacings of the lower half of the modes. The modes have Bose–Einstein statistics, and the structure is frozen at every temperature. Anharmonicity, the long free paths of sound waves, any electrons' heat and a film's interfaces are left out.", "known_error": "It usually reads low, and it failed its check on changes. For about 35 chalcogenide glasses and films at room temperature, it gave a median of about 0.75 of the measured value, and 0.6 to 1.15 for eight in ten. Most bulk selenides read about 0.7, as did Ge₂Sb₂Te₅, the best-measured film, while one laboratory's films and two Te-rich glasses mostly read high. It followed the changes among bulk Ge–Ga–Se glasses, but among like tellurides it did worse than assuming none. Other temperatures are unchecked, and many such glasses soften or crystallise below 600 K.", "at_300_k_w_per_m_k": 0.133, "along_x_y_and_z_at_300_k_w_per_m_k": [0.143, 0.131, 0.125], "by_temperature_w_per_m_k": {"100 K": 0.122, "150 K": 0.128, "200 K": 0.131, "250 K": 0.132, "300 K": 0.133, "400 K": 0.134, "500 K": 0.134, "600 K": 0.134}}, "dielectric_response": {"method": "Perturbation theory in r²SCAN+rVV10 by our DFT code, on one shifted k-point, with the ions' part from the harmonic modes at Γ. One soft mode can dominate that part in a cell.", "known_error": "These weren't checked against measurements, and defect levels in a quenched cell's gap can inflate them. In 99 chalcogenide cells the electronic constant was a median 6% above that of a method in VASP, and the static one 9%. In this cell, the program warned that the k-points may be too few for this response.", "electronic_dielectric_constant": 8.25, "static_dielectric_constant": 12.6, "mean_born_charges_e": {"As": 1.74, "Se": -0.4}}, "run_times": ["r²SCAN+rVV10 relaxation, perturbation theory with a field and Allen–Feldman sums in our DFT code (97 atoms): 1,153 s on 16 vCPUs (AMD EPYC)."]}